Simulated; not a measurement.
{"formula": "TlYGeS4", "space_group": "P2_1/m", "property": "relaxed structure and formation energy", "method": {"name": "r²SCAN+rVV10", "program": "our DFT code"}, "notes": ["A learned potential took the relaxation's first steps, and DFT finished it. No distortion of lower symmetry was looked for, except any that an order of spins or orbitals brings, so the crystal may be unstable against one.", "The values with spin–orbit coupling rest on a further run, with no atom moved. All the others leave it out. In our tests on six compounds, our DFT code and VASP differed by 0.01 eV per atom on average in the coupling's effect on the formation energy.", "The hull is built from a list of measured and predicted phases of these elements, in the same method. Most of those were relaxed by a learned potential and then loosely by DFT, which in a few left the potential's cell as it was.", "In our tests the cohesive energies of 22 transition metals missed by 0.4 eV per atom on average, and a compound carries its elements' errors in proportion.", "Without spin–orbit coupling, which lowers free atoms of Tl, Pb, Bi and Po, the cohesive energy is too high.", "A label such as S1 counts that element's sites, in the structure's order.", "Our list of phases has no other structure of this formula, so none was compared.", "The gap in r²SCAN+rVV10 is typically 20 to 30% too narrow, by our tests."], "structure": {"cell": {"a": 6.428, "b": 6.575, "c": 8.563, "beta": 108.09}, "sites": [["Tl", "2e", 0.2451, 0.25, 0.4361], ["Y", "2e", 0.2696, 0.25, 0.945], ["Ge", "2e", 0.7217, 0.25, 0.8211], ["S", "2e", 0.921, 0.25, 0.6562], ["S", "2e", 0.9329, 0.25, 0.0797], ["S", "4f", 0.4909, 0.5081, 0.7865]], "relaxed_in": "r²SCAN+rVV10", "before_relaxation": {"source": "a calculated one from the Alexandria database", "space_group": "P2_1/m", "cell": {"a": 6.525, "b": 6.678, "c": 8.765, "beta": 106.98}, "sites": [["Tl", "2e", 0.2375, 0.25, 0.431], ["Y", "2e", 0.2737, 0.25, 0.9472], ["Ge", "2e", 0.7297, 0.25, 0.8275], ["S", "2e", 0.9343, 0.25, 0.6673], ["S", "2e", 0.9367, 0.25, 0.0791], ["S", "4f", 0.4996, 0.506, 0.7929]]}}, "values": {"formation_energy_eV_per_atom": -1.178, "energy_above_hull_meV_per_atom": 1, "cohesive_energy_eV_per_atom": 4.47, "band_gap_eV": 2.26, "gap_is_direct": false, "least_direct_gap_eV": 2.31, "density_g_per_cm3": 4.77, "volume_Å3_per_atom": 24.57, "magnetic_order": "none", "formation_energy_with_spin_orbit_eV_per_atom": -1.153, "band_gap_with_spin_orbit_eV": 2.21, "least_direct_gap_with_spin_orbit_eV": 2.24, "dimensions_of_bonding": 3, "is_polar": false, "nearest_neighbours_Å": {"Ge–S": 2.18, "Y–S": 2.75, "Tl–S": 3.09}, "neighbours": {"Tl": "8 S at 3.09 to 3.47 Å [1 more S at 4.16 Å]", "Y": "8 S (6 at 2.75 to 2.83 and 2 at 3.52 Å) and 2 Ge at 3.35 and 3.39 Å [1 more S at 4.06 Å]", "Ge": "4 S (1 at 2.18 and 3 at 2.21 Å) [GeS₄ tetrahedron, angles 100 to 115°]", "S1": "1 Ge at 2.18 Å, 1 Y at 2.77 Å and 3 Tl (1 at 3.21 and 2 at 3.47 Å)", "S2": "1 Ge at 2.21 Å, 3 Y (1 at 2.75 and 2 at 3.52 Å) and 1 Tl at 3.09 Å", "S3": "1 Ge at 2.21 Å, 2 Y at 2.82 and 2.83 Å and 2 Tl at 3.32 and 3.38 Å"}, "shortest_distances_of_other_pairs_Å": {"Tl–Ge": 3.74}, "lowest_mixture_of_other_formulas": [{"formula": "Tl2Ge2S5", "space_group": "C2/c", "share_of_atoms": 0.643, "formation_energy_eV_per_atom": -0.485, "structure_is_from": "the Materials Project"}, {"formula": "Y2S3", "space_group": "Pnma", "share_of_atoms": 0.357, "formation_energy_eV_per_atom": -2.427, "structure_is_from": "the Materials Project"}], "energy_above_that_mixture_meV_per_atom": 1}, "notes_on_the_results": {"notes": ["Through its 8 S, Tl shares faces with 2 Y, edges with 4 Tl, 2 Y and 3 Ge, and corners with 2 Tl, 4 Y and 2 Ge. Through its 8 S, Y shares faces with 2 Tl, edges with 2 Tl, 4 Y and 4 Ge, and corners with 4 Tl and 2 Y. Through its 4 S, Ge shares edges with 3 Tl and 4 Y, and corners with 2 Tl.", "The formation energy is relative to hcp Tl, hcp Y (ferromagnetic in r²SCAN+rVV10, unlike the real metal; the moments lower that metal by about 40 meV per Y atom), diamond Ge and orthorhombic S₈.", "The Y₂S₃ in the mixture lies 10 meV per atom below a measured form, which is in space group P2_1/m (COD 4030479).", "The relaxed crystal is itself among the listed phases, one from Alexandria.", "No moments survive from a start with parallel spins.", "The band gap is indirect, from Γ to a point near k = (0.08, 0, −0.36). At their nearest, the two edges' k-points lie 0.26 Å⁻¹ apart. The least direct gap lies at a point near k = (0.12, 0, −0.18). Here k is in the reciprocal axes of the conventional cell."], "on_the_method": {"known_error": "On compounds with a large volume per atom in our tests, it missed measured formation enthalpies by 0.06 eV per atom and volumes by 1.7% on average. Its competing phases and elements may have used any of our builds. Put on one zero, their energies agreed within 0.13 meV per atom in nine of ten, but about one magnetic run in fifty ended in another state."}}, "run_times": {"relaxation_and_ground_state": ["The learned potential PET-MAD, first guess at the structure, which DFT may not use (14 atoms): 12 s on 4 vCPUs (AMD EPYC).", "Our DFT code, r²SCAN+rVV10 single point, 2 runs (14 atoms): 10 s (3×3×3 k-mesh) and 21 s (24 k-points, spin-polarised) on 4 vCPUs (Intel Xeon).", "Our DFT code, r²SCAN+rVV10 relaxation, 2 runs (14 atoms): 6 s (24 k-points, 8 steps) and 6 s (120 k-points, 2 steps) on 16 vCPUs (AMD EPYC).", "Our DFT code, r²SCAN+rVV10 single point with band energies, 3 runs (14 atoms, 30 k-points): from 4 s (bands at 37 k-points) to 13 s (bands at 76 k-points) on 16 vCPUs, summing to 27 s.", "Our DFT code, r²SCAN+rVV10+SOC single point with band energies (14 atoms, 3×3×3 k-mesh, bands at 15 k-points): 13 s on 16 vCPUs (Intel Xeon).", "Together these used 17 vCPU-minutes."]}}